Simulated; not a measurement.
{"layers_of": "Ti", "formula": "Ti", "series": "Only the coverage changes.", "face": "TiSi(210)", "about": "Part of a network of reactions for the thermal atomic layer deposition of TiSi on itself. The slab was cut from the crystal at rev-vdW-DF2's lattice (a = 6.520, b = 3.632, c = 4.994 Å), and is 8.2 Å thick, with its lowest 56% of atoms held and Si outermost. In rev-vdW-DF2 it had the lowest surface energy of 38 endings of 9 low-index faces that aren't polar, each in its smallest cell, at chemical potentials midway between those of the film's equilibria with its two neighbouring solids. In rev-vdW-DF2's tests of this slab with Cl, CO and an adatom, a finer k-mesh than the energies' moved an energy of adsorption by up to 0.005 eV (0.3%), a wider cell (where the site was the same) by 0.006 eV (0.4%), and more held layers by 0.03 eV (1.6%), where the percentages are of those energies' mean size.", "method": "Plane-wave PAW DFT in our DFT code. rev-vdW-DF2 made the structures and vibrations, from starts that learned potentials proposed, and r²SCAN+rVV10, optB88-vdW and RPBE are single points on those structures. optB88-vdW is close kin to rev-vdW-DF2, so their agreement shows little. RPBE has no dispersion, so it binds large fragments too weakly, to the slab and to each other. A star marks what is adsorbed. Energies are electronic, with no zero-point energy unless they say so. PET-MAD ran with D3 dispersion. The slab is Ti32Si32, with its lowest 36 atoms held, in a cell of 0.97 nm² by 25 Å, with a dipole correction. Its k-mesh is 2×2 shifted for structures and 3×3 shifted for energies, which are extrapolated from a Gaussian smearing of 0.2 eV. Each energy had a search for lower electronic states. rev-vdW-DF2's also tested for a magnet, and the other methods have spin only where it found one. But r²SCAN+rVV10, which favours magnets, was tried with spin on this layer in any case. Each layer is the lowest that was found with every copy whole and touching the slab, and with no atom of the slab over about 1.8 Å from its site. It has to repeat with the cell, so an order that doesn't fit is missed. Copies may not come within bonding distance, of about 1.25 single bonds, except by metal, Si or B atoms, or as bare P. Nothing here tests a layer against breaking up, or against a compound of the film.", "known_errors": ["Against 9 binding energies of H, O and small molecules on Ru, Rh and Ir, derived from measurements, the mean absolute error was 0.33 eV (29% of the mean size) in rev-vdW-DF2, 0.49 (43%) in r²SCAN+rVV10, 0.33 (29%) in optB88-vdW and 0.29 (25%) in RPBE. In rev-vdW-DF2, all of them were too strong. RPBE's error is mostly that of NH₃ and two alkanes, which it binds too weakly or not at all. In rev-vdW-DF2, 7 differences between them of over 0.2 eV (0.61 on average) were 25% off, and 100% had the right sign. So rev-vdW-DF2 missed our pass mark (0.2 eV and 25%, with differences under 50% off and 85% right in sign). Trends between faces are barely tested. No measured case had a halogen, a precursor or a large ligand, or was on Mo or a compound.", "Against the 7 densest layers seen in vacuum on Ru and Rh, the mean absolute error was 0.10 of a layer (17% of the mean size) in rev-vdW-DF2, 0.14 (23%) in r²SCAN+rVV10, 0.10 (17%) in optB88-vdW and 0.08 (14%) in RPBE. Ours end where one more molecule binds by under 30 kT, partly at assumed temperatures, and Cl's and Br's were 56% and 31% too dense in rev-vdW-DF2, though slow sticking may limit the measured ones. Against 2 measured falls of binding with coverage on Ru, the mean absolute error was 0.18 eV (41% of the mean size) in rev-vdW-DF2, 0.15 (34%) in r²SCAN+rVV10, 0.18 (40%) in optB88-vdW and 0.07 (16%) in RPBE. So rev-vdW-DF2 met our pass mark (20% in the layers, and 0.2 eV and 50% in the falls). No measured case was of a large ligand, or on Mo or a compound.", "For 42 random fragments and faces, a search twice as long from another seed differed by 0.010 eV a copy on average over 216 counts (4% of their mean change with coverage), and 0.24 at worst, where no atom of the slab had moved by over 0.8 Å. Where one had, it was 0.037 eV a copy on average over 69 counts (11% of their mean change with coverage), and 0.23 at worst.", "In 54 random cases with no spin in the narrower cells, VASP's r²SCAN+rVV10 gave the changes in a copy's mean energy with coverage within 0.011 eV of this program's on average (2.4% of their mean size), and 0.05 eV at worst."], "search": "At each count the learned potential PET-MAD began 64 to 80 relaxations, of ordered and random arrangements and of changes to the lowest. Another learned potential also ranked the lowest, with short anneals. DFT relaxed up to 4 of each count, and a lower one may exist.", "reaction": "Ti(solid) → Ti*", "how_to_read": "A further copy's energy is the mean for those added since the row before. Structures have z from the clean slab's highest atom. Only the last listed copy vibrates, with everything else still, and it needn't be a typical one.", "clean_face_in_rev-vdW-DF2": {"sides_Å": [[10.96, 0.0], [-4.55, 8.89]], "repeats_of_its_smallest_cell": 2, "work_function_eV": 4.59, "highest_atoms_Å": "Si 6.18 3.92 -0.66; Si 3.90 8.36 -0.66; Si 1.31 2.72 -0.66; Si -0.97 7.17 -0.66; Ti 3.59 3.91 -0.83; Ti 1.31 8.36 -0.83; Ti -0.22 0.63 -0.83; Ti -2.49 5.07 -0.83; Ti 5.59 6.35 -0.42; Ti 7.86 1.90 -0.42; Ti 0.66 5.27 -0.41; Ti 2.94 0.82 -0.42; Si 2.96 6.28 0.00; Si 5.24 1.83 0.00; Si -0.94 3.18 0.00; Si -3.21 7.63 0.00"}, "layers": [{"copies": 1, "per_nm²": 1.0, "each_further_copy_eV": {"rev-vdW-DF2": 1.12, "r²SCAN+rVV10": 0.99, "optB88-vdW": 1.12, "RPBE": 1.08, "range": "0.13 eV, 12% of their mean size (0.13 eV without RPBE)", "signs": "agree"}, "in_rev-vdW-DF2": {"copies_by_their_bonds": {"Ti to 3 Si and 2 Ti": 1}, "bonds_to_the_slab_Å": {"Ti–Si": "2.51 to 3.08", "Ti–Ti": "2.58 to 2.64"}, "mean_bader_charge_e": 0.67, "work_function_eV": 3.89, "moment_of_the_cell_μB": 1.52, "largest_move_of_a_slab_atom_Å": 0.23, "the_last_copy's_wavenumbers_cm-1": "93 106 241", "structure_Å": "Ti 5.18 8.20 1.23"}}, {"copies": 4, "per_nm²": 4.1, "each_further_copy_eV": {"rev-vdW-DF2": 0.56, "r²SCAN+rVV10": 0.58, "optB88-vdW": 0.57, "RPBE": 0.55, "range": "0.03 eV, 5% of their mean size (0.02 eV without RPBE)", "signs": "agree"}, "mean_of_all_copies_eV": {"rev-vdW-DF2": 0.7, "r²SCAN+rVV10": 0.68, "optB88-vdW": 0.71, "RPBE": 0.68}, "in_rev-vdW-DF2": {"copies_by_their_bonds": {"Ti to 3 Si and 2 Ti": 3, "Ti to 1 Si and 2 Ti": 1}, "bonds_to_the_slab_Å": {"Ti–Si": "2.58 to 3.06", "Ti–Ti": "2.55 to 3.34"}, "to_the_nearest_other_copy_Å": "2.47 to 2.82", "contacts_of_bonding_length_between_copies": {"Ti–Ti": 5}, "mean_bader_charge_e": 0.43, "work_function_eV": 3.46, "moment_of_the_cell_μB": 0.92, "largest_move_of_a_slab_atom_Å": 0.22, "the_last_copy_is_bonded": "Ti to 3 Si and 2 Ti", "the_last_copy's_wavenumbers_cm-1": "138 164 210", "structure_Å": "Ti 2.42 8.80 1.36; Ti -1.82 1.60 1.93; Ti 0.79 1.29 1.42; Ti 5.18 8.16 1.39"}}, {"copies": 6, "per_nm²": 6.2, "each_further_copy_eV": {"rev-vdW-DF2": 0.46, "r²SCAN+rVV10": 0.6, "optB88-vdW": 0.5, "RPBE": 0.58, "range": "0.14 eV, 26% of their mean size (0.14 eV without RPBE)", "signs": "agree"}, "mean_of_all_copies_eV": {"rev-vdW-DF2": 0.62, "r²SCAN+rVV10": 0.65, "optB88-vdW": 0.64, "RPBE": 0.65}, "in_rev-vdW-DF2": {"copies_by_their_bonds": {"Ti to 3 Si and 2 Ti": 4, "Ti to 2 Si and 2 Ti": 2}, "bonds_to_the_slab_Å": {"Ti–Si": "2.64 to 2.98", "Ti–Ti": "2.51 to 3.30"}, "to_the_nearest_other_copy_Å": "2.51 to 2.57", "contacts_of_bonding_length_between_copies": {"Ti–Ti": 10}, "mean_bader_charge_e": 0.39, "work_function_eV": 3.68, "largest_move_of_a_slab_atom_Å": 0.26, "the_last_copy_is_bonded": "Ti to 2 Si and 2 Ti", "the_last_copy's_wavenumbers_cm-1": "142 173 193", "structure_Å": "Ti 7.41 3.03 1.56; Ti 5.14 7.47 1.56; Ti 2.48 8.89 1.43; Ti 4.75 4.45 1.43; Ti 9.37 1.07 1.55; Ti 7.09 5.51 1.55"}}, {"copies": 8, "per_nm²": 8.2, "each_further_copy_eV": {"rev-vdW-DF2": 0.02, "r²SCAN+rVV10": 0.09, "optB88-vdW": 0.04, "RPBE": -0.06, "range": "0.15 eV, of values near zero (0.07 eV without RPBE)", "signs": "differ, but only by RPBE's"}, "mean_of_all_copies_eV": {"rev-vdW-DF2": 0.47, "r²SCAN+rVV10": 0.51, "optB88-vdW": 0.49, "RPBE": 0.47}, "in_rev-vdW-DF2": {"copies_by_their_bonds": {"Ti to 1 Si and 2 Ti": 4, "Ti to 2 Si and 3 Ti": 2, "Ti to 2 Si and 1 Ti": 1, "Ti to 3 Si and 2 Ti": 1}, "bonds_to_the_slab_Å": {"Ti–Si": "2.44 to 3.00", "Ti–Ti": "2.49 to 3.37"}, "to_the_nearest_other_copy_Å": "2.58 to 2.67", "contacts_of_bonding_length_between_copies": {"Ti–Ti": 15}, "mean_bader_charge_e": 0.3, "work_function_eV": 3.79, "largest_move_of_a_slab_atom_Å": 0.32, "the_last_copy_is_bonded": "Ti to 3 Si and 2 Ti", "the_last_copy's_wavenumbers_cm-1": "146 165 210", "structure_Å": "Ti 1.08 0.22 1.94; Ti 7.54 6.26 2.10; Ti 6.67 3.88 1.42; Ti 1.00 2.98 1.57; Ti -1.10 7.19 1.48; Ti -1.54 4.39 1.84; Ti 9.71 1.60 1.87; Ti 5.23 7.77 1.48"}}, {"copies": 10, "per_nm²": 10.3, "each_further_copy_eV": {"rev-vdW-DF2": 0.06, "r²SCAN+rVV10": -0.01, "optB88-vdW": 0.08, "RPBE": 0.05, "range": "0.09 eV, of values near zero (0.09 eV without RPBE)", "signs": "too near zero to tell"}, "mean_of_all_copies_eV": {"rev-vdW-DF2": 0.39, "r²SCAN+rVV10": 0.41, "optB88-vdW": 0.41, "RPBE": 0.39}, "in_rev-vdW-DF2": {"copies_by_their_bonds": {"Ti to 1 Si and 2 Ti": 6, "Ti to 2 Si and 2 Ti": 2, "Ti to 2 Si and 3 Ti": 2}, "bonds_to_the_slab_Å": {"Ti–Si": "2.47 to 2.95", "Ti–Ti": "2.63 to 3.36"}, "to_the_nearest_other_copy_Å": "2.56 to 2.73", "contacts_of_bonding_length_between_copies": {"Ti–Ti": 22}, "mean_bader_charge_e": 0.28, "work_function_eV": 3.98, "largest_move_of_a_slab_atom_Å": 0.3, "the_last_copy_is_bonded": "Ti to 1 Si and 2 Ti", "the_last_copy's_wavenumbers_cm-1": "138 158 212", "structure_Å": "Ti 0.61 -0.02 1.87; Ti 7.57 6.12 1.98; Ti 7.19 3.65 1.44; Ti 1.04 2.75 1.53; Ti -1.05 7.55 1.57; Ti -1.05 4.75 1.92; Ti 9.51 1.75 2.02; Ti 4.18 8.11 1.50; Ti 6.31 0.49 1.83; Ti 1.51 6.72 1.92"}}, {"copies": 12, "per_nm²": 12.3, "each_further_copy_eV": {"rev-vdW-DF2": -0.24, "r²SCAN+rVV10": -0.12, "optB88-vdW": -0.2, "RPBE": -0.22, "range": "0.12 eV, 62% of their mean size (0.12 eV without RPBE)", "signs": "agree"}, "mean_of_all_copies_eV": {"rev-vdW-DF2": 0.28, "r²SCAN+rVV10": 0.32, "optB88-vdW": 0.3, "RPBE": 0.29}, "in_rev-vdW-DF2": {"copies_by_their_bonds": {"Ti to 1 Si and 2 Ti": 8, "Ti to 2 Si and 3 Ti": 4}, "bonds_to_the_slab_Å": {"Ti–Si": "2.49 to 2.67", "Ti–Ti": "2.82 to 3.40"}, "to_the_nearest_other_copy_Å": "2.71 to 2.73", "contacts_of_bonding_length_between_copies": {"Ti–Ti": 28}, "mean_bader_charge_e": 0.27, "work_function_eV": 4.25, "largest_move_of_a_slab_atom_Å": 0.28, "the_last_copy_is_bonded": "Ti to 2 Si and 3 Ti", "the_last_copy's_wavenumbers_cm-1": "126 151 236", "structure_Å": "Ti 3.81 2.30 1.98; Ti 1.53 6.74 1.98; Ti 0.77 0.11 1.86; Ti -1.51 4.56 1.85; Ti -3.67 6.18 1.97; Ti -1.39 1.74 1.97; Ti 6.03 0.55 1.85; Ti 3.76 5.00 1.85; Ti 6.38 3.64 1.55; Ti 4.10 8.09 1.55; Ti -1.06 7.48 1.54; Ti 1.22 3.04 1.54"}}, {"copies": 16, "per_nm²": 16.4, "each_further_copy_eV": {"rev-vdW-DF2": 0.13, "r²SCAN+rVV10": 0.14, "optB88-vdW": 0.14, "RPBE": 0.26, "range": "0.13 eV, 78% of their mean size (0.01 eV without RPBE)", "signs": "agree"}, "mean_of_all_copies_eV": {"rev-vdW-DF2": 0.25, "r²SCAN+rVV10": 0.27, "optB88-vdW": 0.26, "RPBE": 0.28}, "in_rev-vdW-DF2": {"copies_by_their_bonds": {"Ti to 2 Si and 2 Ti": 4, "Ti to 1 Si and 1 Ti": 4, "Ti to 3 Si and 2 Ti": 4, "Ti to 1 Si": 4}, "bonds_to_the_slab_Å": {"Ti–Si": "2.62 to 2.96", "Ti–Ti": "2.68 to 3.03"}, "to_the_nearest_other_copy_Å": "2.53 to 2.69", "contacts_of_bonding_length_between_copies": {"Ti–Ti": 48}, "mean_bader_charge_e": 0.21, "work_function_eV": 3.77, "largest_move_of_a_slab_atom_Å": 0.29, "the_last_copy_is_bonded": "Ti to 3 Si and 2 Ti", "the_last_copy's_wavenumbers_cm-1": "171 207 219", "structure_Å": "Ti -0.93 -0.79 1.55; Ti -3.20 3.66 1.55; Ti -3.94 5.97 2.25; Ti -1.67 1.53 2.25; Ti 2.02 4.16 1.55; Ti -0.25 8.60 1.55; Ti 2.63 8.80 1.54; Ti 4.91 4.36 1.54; Ti 1.19 6.64 2.25; Ti 3.47 2.20 2.25; Ti 5.96 1.95 2.80; Ti 3.69 6.39 2.80; Ti 1.86 -0.75 2.80; Ti -0.42 3.70 2.80; Ti -1.35 5.87 1.54; Ti 0.92 1.43 1.54"}}], "denser_layers": "With 17 copies PET-MAD's relaxations left no such layer: a copy rose out of contact with the slab (32 starts). DFT didn't try that count. So the last row is where the search ended, and a real layer may saturate before or after it.", "unevenness": "In rev-vdW-DF2 these counts lie above patches of a thinner and a denser layer: 4 (1.82 eV a cell), 6 (2.24 eV a cell), 8 (1.79 eV a cell), 10 (1.43 eV a cell), 12 (0.46 eV a cell). Either the copies gather into islands, or the cell or the search missed a lower arrangement.", "whether_the_methods_agree_on_further_copies": {"margin_eV": 0.05, "on_each_member's_sign": {"agree": 5, "disagree": 1, "too_close_to_tell": 1}, "on_each_pair's_order": {"agree": 18, "disagree": 1, "too_close_to_tell": 2}}, "doubts": ["Some of these results are doubtful; see the notes after them."], "notes_on_the_results": {"doubts": ["The layer of 6 had the program's warning on its electronic state: changed order.", "The layer of 8 had the program's warning on its electronic state: changed order.", "The layer of 10 had the program's warning on its electronic state: changed order, unconfirmed state.", "The layer of 12 has a moment in r²SCAN+rVV10 that differs from rev-vdW-DF2's by over 2 μB, so that energy may include the slab's own magnetism.", "The layer of 12 had the program's warning on its electronic state: lower energy magnetic state.", "The layer of 16 has a moment in r²SCAN+rVV10 that differs from rev-vdW-DF2's by over 2 μB, so that energy may include the slab's own magnetism."]}, "run_times": ["a search for a fragment's layers with the learned potential PET-MAD (84 atoms): 1,515 s on 16 vCPUs (AMD EPYC).", "anneals by molecular dynamics, and relaxations with a learned potential, and not DFT, 7 runs (65 to 80 atoms): 86 to 132 s each on one shared H100.", "relaxations with a learned potential, and not DFT, 7 runs (65 to 80 atoms): 1 to 3 s each on one shared H100.", "rev-vdW-DF2 relaxation of a slab in our DFT code, 28 runs (64 to 80 atoms): 52 to 1,060 s each on 16 vCPUs (AMD EPYC, Intel Xeon).", "rev-vdW-DF2 single point on a slab in our DFT code, with a search for lower electronic states, 9 runs (64 to 80 atoms): 60 to 663 s each on 16 vCPUs (AMD EPYC, Intel Xeon).", "r²SCAN+rVV10 single point on a slab in our DFT code, with a search for lower electronic states, 13 runs (64 to 80 atoms): 164 to 6,404 s each on 16 vCPUs (AMD EPYC, Intel Xeon).", "optB88-vdW single point on a slab in our DFT code, with a search for lower electronic states, 8 runs (64 to 80 atoms): 40 to 621 s each on 16 vCPUs (AMD EPYC, Intel Xeon).", "RPBE single point on a slab in our DFT code, with a search for lower electronic states, 8 runs (64 to 80 atoms): 24 to 171 s each on 16 vCPUs (AMD EPYC, Intel Xeon).", "rev-vdW-DF2 force constants of an adsorbate by finite differences in our DFT code, 7 runs (65 to 80 atoms): 61 to 421 s each on 16 vCPUs (AMD EPYC, Intel Xeon)."]}